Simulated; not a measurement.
{"formula": "BaPd2As2", "space_group": "I4/mmm", "property": "sound speeds, the Debye temperature, and rough estimates of the thermal conductivity", "method": {"name": "Christoffel's equation for sound, starting from the crystal as relaxed in PBE", "program": "dft", "run_in": "PBE", "by_quantity": ["Debye temperature, longitudinal speed of sound, transverse speed of sound: PBE, from the elastic constants"], "in_general": "The elastic constants, from strained cells in the ground state's own method, give the speeds and the Debye temperature. Cahill's model gives the conductivity of a glass, and Slack's formula a rough one for the crystal, with no scattering calculated and the anharmonicity guessed from Poisson's ratio. In our test on 51 measured crystals, with r²SCAN's elastic constants, Slack's was typically off by a factor of 2.6, either way. The ground state's own program gives the stresses. Our own scripts fit the elastic constants to them, and apply the published formulas."}, "caution": "Some of these results are doubtful; see the notes after them.", "structure": {"cell": {"a": 4.527, "c": 10.592}, "sites": [["Ba", "2a", 0, 0, 0], ["Pd", "4d", 0, 0.5, 0.25], ["As", "4e", 0, 0, 0.3692]], "relaxed_in": "PBE", "starting_structure": "a calculated one from the Materials Project"}, "values": {"longitudinal_sound_speed_of_a_polycrystal_in_km/s": 3.77, "shear_sound_speed_of_a_polycrystal_in_km/s": 2.06, "Debye_mean_of_the_sound_speeds_in_km/s": 2.27, "highest_sound_speed_in_any_direction_in_km/s": 4.13, "lowest_sound_speed_in_any_direction_in_km/s": 1.68, "acoustic_impedance_of_a_polycrystal_in_MRayl": 28.9, "Debye_temperature_from_the_elastic_constants_in_K": 243, "least_lattice_thermal_conductivity_at_300_K_by_Cahill's_model_in_W/(m_K)": 0.54, "lattice_thermal_conductivity_at_300_K_by_Slack's_formula_in_W/(m_K)": null}, "notes_on_the_results": {"notes": ["Sound, from the elastic constants by the DFT code's PBE: in a polycrystal 3.77 km/s lengthwise and 2.06 in shear, from a bulk modulus of 65.7 GPa, a shear modulus of 32.4 GPa and a density of 7.65 g/cm³. Its acoustic impedance is 28.9 MRayl.", "The three waves' speeds in km/s are 4.13, 2.24 and 1.76 along a; 3.23, 2.24 and 2.24 along c. Over all directions they range from 1.68 to 4.13.", "Debye temperature: 243 K, from a mean speed of 2.27 km/s, which is over the single crystal's directions and weights the slowest waves most.", "Cahill's model gives 0.54 W/(m K) at 300 K for the conductivity that its lattice would have as a glass, which is roughly the least that it could have.", "In PBE it is a metal, whose electrons carry and scatter heat, so Slack's estimate is left out.", "A strain moves atoms by up to 0.14 Å, so a constant may depend on the strain's size."]}, "run_times": {"this_calculation": ["PBE relaxation in a fixed cell for the elastic constants, 11 runs (5 atoms, 15×15×15 k-mesh): from 7 s (1 step) to 3.4 min (11 steps) on 16 vCPUs (AMD EPYC), summing to 14 min.", "PBE single point for the elastic constants (5 atoms, 15×15×15 k-mesh): 24 s on 4 vCPUs (Intel Xeon).", "Together these used 3.9 vCPU-hours."]}}